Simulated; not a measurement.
{"formula": "CsTl2ZnBr5", "space_group": "I4/mcm", "property": "band gap", "method": {"name": "HSE06, without phonons or spin–orbit coupling, but for the values that name the coupling", "program": "dft", "known_error": "In our tests on ten halides of Tl or Pb, HSE06 without spin–orbit coupling missed the measured gap by 0.3 eV on average, either way."}, "notes": ["The change that spin–orbit coupling makes to the gap is from HSE06 made self-consistent with it.", "In our tests on five halides of Tl or Pb, HSE06's gap with the coupling was 0.4 to 1.0 eV narrower than the measured one.", "Coordinates of k are in the reciprocal axes of the conventional cell."], "values": {"band_gap_eV": 3.99, "gap_type": "indirect, but nearly direct", "valence_top_at": "zone-boundary point k = (0.5, 0.5, 0)", "conduction_bottom_at": "zone-boundary point k = (0, 0, 1)", "least_direct_gap_eV": 4.01, "least_direct_gap_at": "zone-boundary point k = (0, 0, 1)", "band_gap_with_spin_orbit_eV": 3.68, "gap_type_with_spin_orbit": "direct, or nearly so", "least_direct_gap_with_spin_orbit_eV": 3.68}, "structure": {"cell": {"a": 8.871, "c": 14.949}, "sites": [["Cs", "4a", 0, 0, 0.25], ["Tl", "8h", 0.1567, 0.6567, 0], ["Zn", "4b", 0, 0.5, 0.25], ["Br", "4c", 0, 0, 0], ["Br", "16l", 0.1496, 0.6496, 0.3507]], "relaxed_in": "r²SCAN+rVV10", "starting_structure": "a calculated one from the Alexandria database"}, "ground_state": {"method": "r²SCAN+rVV10", "program": "dft", "energy_above_hull_meV_per_atom": 0, "band_gap_eV": 3.48, "band_gap_with_spin_orbit_eV": 3.18, "magnetic_order": "none"}, "run_times": {"this_property": ["HSE06 single point with band energies (18 atoms, 16 k-points, bands at 4 k-points): 40 s on 16 vCPUs (Intel Xeon).", "HSE06 single point (18 atoms, 2×2×2 k-mesh): 11 s on 16 vCPUs (Intel Xeon).", "HSE06+SOC single point (18 atoms, 2×2×2 k-mesh): 78 s on 16 vCPUs (Intel Xeon).", "Together these used 34 vCPU-minutes."]}}